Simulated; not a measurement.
{"formula": "ScZrAg2", "space_group": "P4mm", "property": "electric field gradients and quadrupole couplings", "method": {"name": "r²SCAN", "program": "dft", "known_error": "In our tests on 74 crystals, 83 quadrupole couplings of various elements lay typically 10% from the measured ones, and within 25% four times in five, though small ones can be far off."}, "notes": ["The gradients are for atoms at rest. Vzz is the tensor's principal value of largest size. A coupling is the size of eQVzz/h, for the isotope's tabulated quadrupole moment Q (Stone, IAEA, INDC(NDS)-0833, 2021). A site's number counts its element's sites in the structure's order."], "caution": "Some of these results are doubtful; see the notes after them.", "values": {"sites": {"Sc": {"Vzz_1e21_V_per_m2": 2.12, "asymmetry": 0.0, "Vzz_axis": "along c (towards a neighbouring Ag)", "isotope": "45Sc", "quadrupole_coupling_size_MHz": 11.3, "highest_NQR_line_MHz": 2.42}, "Zr": {"Vzz_1e21_V_per_m2": 4.65, "asymmetry": 0.0, "isotope": "91Zr", "quadrupole_coupling_size_MHz": 19.8, "highest_NQR_line_MHz": 5.94}, "Ag1": {"Vzz_1e21_V_per_m2": -3.93, "asymmetry": 0.0}, "Ag2": {"Vzz_1e21_V_per_m2": -6.34, "asymmetry": 0.0}}}, "structure": {"cell": {"a": 3.473, "c": 6.624}, "sites": [["Sc", "1a", 0, 0, 0], ["Zr", "1b", 0.5, 0.5, 0.2914], ["Ag", "1a", 0, 0, 0.5358], ["Ag", "1b", 0.5, 0.5, 0.7643]], "relaxed_in": "r²SCAN", "starting_structure": "a calculated one from the Alexandria database"}, "ground_state": {"method": "r²SCAN", "program": "dft", "energy_above_hull_meV_per_atom": 77, "magnetic_order": "none"}, "notes_on_the_results": {"notes": ["At Zr, Ag1 and Ag2, a coarser mesh of k-points may change the gradient by up to a quarter, or by 0.04 × 10²¹ V/m² where it is small."]}, "run_times": {"this_property": ["r²SCAN single point with electric field gradients (4 atoms, 12,288 k-points): 26 s on 16 vCPUs (AMD EPYC).", "r²SCAN single point with electric field gradients (4 atoms, 5,054 k-points): 43 s on 4 vCPUs (AMD EPYC).", "Together these used 9.8 vCPU-minutes."]}}